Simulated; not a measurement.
{"formula": "Bi2S3", "space_group": "Pnma", "property": "the elastic constants, and the bulk, shear and Young's moduli", "method": {"name": "small strains, starting from the crystal as relaxed in RPBE", "program": "our DFT code", "run_in": "RPBE", "as_run": ["Our DFT code strained the relaxed crystal, in RPBE."], "by_quantity": ["elastic constant C₁₁, elastic constant C₁₂, elastic constant C₁₃, elastic constant C₃₃, elastic constant C₄₄, elastic constant C₆₆: RPBE; from a calculation that gave no moduli"], "in_general": "The cell is strained slightly along each independent direction, its atoms are relaxed, and the elastic constants are read from the stresses, in the ground state's own method and magnetic order. The moduli are Hill's means for a dense polycrystal at 0 K. They say how a perfect crystal gives at first, and nothing of when it yields or breaks. Our DFT code, VASP or ABINIT gives the forces and stresses, and our own scripts fit the constants to them. Outside our DFT code they also relax the atoms, and they correct VASP's stress for its cutoff."}, "notes": ["Our DFT code strained the relaxed crystal, in RPBE."], "caution": "Some of these results are doubtful; see the notes after them.", "structure": {"cell": {"a": 15.771, "b": 4.073, "c": 10.956}, "sites": [["Bi", "4c", 0.0338, 0.25, 0.1573], ["Bi", "4c", 0.387, 0.25, 0.9628], ["S", "4c", 0.034, 0.25, 0.6402], ["S", "4c", 0.1704, 0.25, 0.3168], ["S", "4c", 0.3956, 0.25, 0.5333]], "relaxed_in": "RPBE", "starting_structure": "a measured one from the Crystallography Open Database"}, "values": {"bulk_modulus_in_GPa": null, "shear_modulus_in_GPa": null, "Young's_modulus_in_GPa": null}, "notes_on_the_results": {"notes": ["Elastic constants in GPa (atoms relaxed under strains of about 1%, x along a and y in the plane of a and b): C₁₁ = 2.3, C₁₂ = 1.2, C₁₃ = 4.1, C₂₂ = 56.8, C₂₃ = 6.8, C₃₃ = 18.8, C₄₄ = 16.8, C₅₅ = 1.7, C₆₆ = −1.1.", "The crystal is mechanically unstable, and has no moduli: the strain ε₆ lowers its energy. That strain's stiffness is so near zero that a small error could reverse this."], "on_the_method": {"caveats": ["The crystal is mechanically unstable, and has no moduli: the strain ε₆ lowers its energy. That strain's stiffness is so near zero that a small error could reverse this.", "Its layers, chains or molecules are all but unbound in this functional, so its volume probably depends on where the relaxation stopped."]}}, "run_times": {"this_calculation": ["Our DFT code, RPBE relaxation in a fixed cell for the elastic constants, 7 runs (20 atoms, 36 k-points): from 4 s (1 step) to 63 s (6 steps) on 16 vCPUs, summing to 3.5 min."]}}